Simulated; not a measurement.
{"formula": "NiCu12Au3", "space_group": "P4/mmm", "property": "Bader charges", "method": {"name": "r²SCAN, with Bader's analysis of the density", "program": "our DFT code", "known_error": "In our tests on over 100 crystals, our DFT code's and VASP's mean charges of an element differed by 0.01 e in the median, and by about 0.3 e at most, in perchlorates, where our DFT code's match a calculation with all the electrons."}, "notes": ["Sites are numbered by element in the order of the structure's list, and are given only where an element's atoms differ by 0.05 e or more.", "A Bader charge is not an oxidation state: in a salt it's usually smaller, and in an alloy it also counts how the atoms share the space.", "Our own script averages the atoms' charges, and gives any maximum of the density on a bond between two like atoms of a non-metal or metalloid to those atoms.", "Electrons between the atoms, as in an electride, count as an atom's unless the density has a maximum there.", "The values leave out spin–orbit coupling."], "structure": {"cell": {"a": 3.705, "c": 14.623}, "sites": [["Ni", "1a", 0, 0, 0], ["Cu", "1c", 0.5, 0.5, 0], ["Cu", "1d", 0.5, 0.5, 0.5], ["Cu", "2h", 0.5, 0.5, 0.2416], ["Cu", "4i", 0, 0.5, 0.1133], ["Cu", "4i", 0, 0.5, 0.3711], ["Au", "1b", 0, 0, 0.5], ["Au", "2g", 0, 0, 0.2424]], "relaxed_in": "r²SCAN", "starting_structure": "a calculated one from the Alexandria database"}, "values": {"mean_charges_e": {"Ni": -0.06, "Cu": 0.15, "Au": -0.58}, "charges_of_unlike_sites_e": {"Cu1": 0.01, "Cu2": 0.2, "Cu3": 0.21, "Cu4": 0.1, "Cu5": 0.19}, "mean_basin_volumes_Å3": {"Ni": 11.6, "Cu": 11.3, "Au": 17.9}}, "ground_state": {"method": "r²SCAN", "program": "our DFT code", "energy_above_hull_meV_per_atom": 6, "magnetic_order": "none"}, "run_times": {"this_property": ["Our DFT code, r²SCAN single point with Bader charges (16 atoms, 1,014 k-points): 32 s on 16 vCPUs (AMD EPYC)."]}}